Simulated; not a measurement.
{"formula": "CuMnO2", "space_group": "C2/m", "property": "the elastic constants, and the bulk, shear and Young's moduli", "method": {"name": "small strains, starting from the crystal as relaxed in PBE", "program": "our DFT code", "run_in": "PBE", "as_run": ["Our DFT code strained the relaxed crystal, in PBE."], "by_quantity": ["bulk modulus: PBE, Hill's mean"], "in_general": "The cell is strained slightly along each independent direction, its atoms are relaxed, and the elastic constants are read from the stresses, in the ground state's own method and magnetic order. The moduli are Hill's means for a dense polycrystal at 0 K. They say how a perfect crystal gives at first, and nothing of when it yields or breaks. Our DFT code, VASP or ABINIT gives the forces and stresses, and our own scripts fit the constants to them. Outside our DFT code they also relax the atoms, and they correct VASP's stress for its cutoff."}, "notes": ["Our DFT code strained the relaxed crystal, in PBE."], "caution": "Some of these results are doubtful; see the notes after them.", "structure": {"cell": {"a": 5.71, "b": 2.882, "c": 5.917, "beta": 103.75}, "sites": [["Cu", "2a", 0, 0, 0], ["Mn", "2d", 0, 0.5, 0.5], ["O", "4i", 0.0901, 0, 0.3204]], "relaxed_in": "PBE", "starting_structure": "a calculated one from the Materials Project"}, "values": {"bulk_modulus_in_GPa": 103, "shear_modulus_in_GPa": 39, "Young's_modulus_in_GPa": 105}, "notes_on_the_results": {"notes": ["Elastic constants in GPa (atoms relaxed under strains of about 1%, x along a and y in the plane of a and b, averaged over magnetic domains): C₁₁ = 92.1, C₁₂ = 49.5, C₁₃ = 67.8, C₂₂ = 233, C₂₃ = 104, C₃₃ = 330, C₄₄ = 29.8, C₅₅ = 18.4, C₆₆ = 36.8, C₁₅ = −1.4, C₂₅ = −1.7, C₃₅ = −1.0, C₄₆ = −3.9.", "A polycrystal, by Hill's mean: bulk modulus 103 GPa, shear modulus 39.3 GPa, Young's modulus 105 GPa, Poisson's ratio 0.33. The crystal is so anisotropic that the mean is only a rough guide, since Reuss's and Voigt's bounds put the bulk modulus between 83.6 and 122 GPa and the shear modulus between 32.6 and 45.9 GPa."]}, "run_times": {"this_calculation": ["Our DFT code, PBE relaxation in a fixed cell for the elastic constants, 13 runs (8 atoms, 637 k-points, spin-polarised): from 15 s (3 steps) to 1.7 min (4 steps) on 16 vCPUs, summing to 8.4 min."]}}